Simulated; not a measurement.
{"material": "amorphous SiO₂/largely crystalline HfO₂ with an oxide layer of 75% Te and 25% Sr", "family": "dipole layers between amorphous silica and largely crystalline hafnia", "design": {"dopant": "Sr", "codopant": "Te", "share": 75}, "added_cations_1e14_per_cm2": {"Sr": 1.81, "Te": 5.44}, "method": "Learned potentials made this structure. NEP89 quenched the two films, and PET-MAD relaxed them, and then, with every mass set to 25 u, melted the middle of the stack at 5000 K, held it at 3200 K for 4.5 ps, cooled it to 1400 K in 9 ps and then to 100 K, and relaxed it. r²SCAN at 500 eV (PAW, Γ point, dipole correction) then relaxed it for up to 12 steps, towards 0.12 eV/Å. Atoms tagged 0 stayed where the potentials put them, and those tagged 2 moved as one body. The undoped stacks' and crystalline oxides' values were calculated beforehand in the DFT code, with the same PAW files. A threshold shift is the vacuum step of a blank, which is the same stack with a layer of HfO₂, less this stack's.", "check_against_measurements": "This method missed its check: for six elements, differences between mean shifts were 0.32 V off, where 0.25 was allowed and predicting no change gives 0.44. That supports a large change's direction, and not its size. The other quantities are unchecked. Measured with Sr alone, in other stacks: the most negative of five caps of unknown dose (Kirsch et al., Applied Physics Letters, 2008), whose shifts were 0.25 to 0.6 V in size (Sivasubramani et al., VLSI Symposium 2007). No measured shift was compared for Te.", "limits": "There is no silicon channel, gate metal or fixed charge, and the layer was put at the interface by hand. The potentials have no explicit long-range electrostatics. PET-MAD's energies favour large dipoles more than r²SCAN's do, so it probably exaggerates differences between layers. The slab's free faces can set its gap. The melt's height is fixed by an assumed volume for each oxide, which the added thickness mostly repeats.", "note": "This is one small glass. Its step scatters from glass to glass by 0.6 to 1.2 V, depending on the layer, so only the mean of many is a prediction. A state's shares are as the DFT code divides it among the atoms, and another division would give other shares.", "zero_of_the_shifts": "The blank only adds HfO₂ to HfO₂, which should shift nothing, yet its vacuum step lies 0.26 ± 0.05 V from that of the stack with no layer, for an unknown cause. So the zero of these shifts is unsure by about that much, and those from the blank were mostly more negative than the measured ones.", "threshold_shift_of_all_cells_V": {"mean": -0.873, "standard_error": 0.079, "cells": 127, "mean_from_the_stack_with_no_layer": -0.61}, "r2SCAN": {"vacuum_step_hafnia_less_silica_eV": -0.107, "slab_gap_eV": 2.787, "highest_filled_state_shares": {"O": 0.93, "Si": 0.0, "Hf": 0.03, "Te": 0.03, "Sr": 0.01}, "lowest_empty_state_shares": {"O": 0.43, "Si": 0.03, "Hf": 0.0, "Te": 0.54, "Sr": 0.0}, "threshold_shift_V": -1.52, "largest_force_left_eV_per_angstrom": 0.072, "dopants": {"Sr": {"effective_coordination_number": 6.18, "oxygen_bond_angstrom": 2.502, "share_of_its_oxygens_on_Si": 0.14, "share_of_its_oxygens_on_Hf": 0.93}, "Te": {"effective_coordination_number": 3.55, "oxygen_bond_angstrom": 1.937, "share_of_its_oxygens_on_Si": 0.39, "share_of_its_oxygens_on_Hf": 0.44}}, "Si_O_Si_bridges": 41, "oxygens_on_one_Si": 14, "O_O_bonds": 0}, "structure_from_the_learned_potentials": {"cell_angstrom": [10.5, 10.5, 30.0], "elements": "O O O Si O Si Si Si O O O O O O Si O Si Si O O O O O O Si O Si O O Si Si Si O Si O O O Si Si O O O O O O O O Si O O O Si O Si O O O O O O Si O Si O Si O Si O Si O Si O O O O O O O Hf O O O O O O Hf Hf Hf O Hf O Hf O O Hf O O O O O O O O O O Hf O O Hf O O O O Hf O Hf Hf O O O O Hf O Hf O O Hf O O O Hf Hf O O Hf Hf Hf Hf O Hf Hf O O Hf O O Te Te O O Te Sr Te O O O O O O O O Te Sr O O Te", "tags": "1010001111111110011110001100010101011111001110111010111000000010011100001121121121221222111112221212112112221122111122222121122111112122222122211111111111111111111111", "positions_angstrom": [[4.587, 8.659, 11.052], [4.009, 0.845, 5.84], [1.093, 3.018, 16.163], [4.506, 9.771, 5.955], [3.148, 3.468, 6.308], [2.521, 4.906, 6.904], [3.297, 5.055, 9.838], [8.876, 2.905, 9.352], [4.426, 10.278, 13.104], [7.604, 6.193, 14.348], [5.713, 1.893, 14.251], [9.948, 1.251, 17.458], [1.732, 4.716, 10.124], [4.829, 8.688, 15.734], [0.972, 4.923, 13.149], [4.399, 2.02, 8.2], [7.486, 9.611, 6.147], [3.937, 2.33, 9.766], [1.211, 3.567, 12.284], [7.474, 1.372, 16.851], [6.815, 0.629, 12.12], [7.993, 0.663, 6.005], [10.472, 0.589, 6.39], [8.596, 8.468, 5.732], [6.461, 1.009, 10.568], [6.591, 6.909, 11.285], [9.773, 7.464, 6.288], [3.448, 8.718, 5.244], [9.188, 4.302, 8.418], [3.888, 8.852, 12.514], [3.411, 1.947, 6.903], [2.433, 3.805, 15.598], [0.634, 7.739, 5.399], [8.626, 2.264, 17.488], [2.069, 1.305, 7.561], [2.334, 2.166, 10.185], [1.98, 4.79, 14.391], [5.895, 0.453, 13.485], [1.227, 3.274, 10.69], [9.943, 4.808, 13.762], [2.666, 6.396, 6.196], [0.243, 10.16, 8.786], [8.848, 8.567, 9.998], [4.275, 3.841, 10.221], [8.98, 3.831, 17.304], [9.349, 5.873, 6.215], [6.282, 10.13, 9.696], [1.028, 7.893, 11.878], [0.886, 7.939, 10.241], [8.902, 1.745, 8.284], [7.511, 2.314, 10.175], [9.834, 4.478, 6.929], [3.934, 6.296, 10.61], [5.024, 2.314, 15.69], [10.182, 2.894, 10.333], [1.863, 9.152, 7.084], [10.144, 7.732, 7.865], [6.03, 9.548, 5.374], [9.42, 3.087, 6.124], [0.948, 4.583, 7.078], [9.185, 1.55, 6.683], [3.348, 5.159, 8.261], [5.227, 7.264, 10.505], [7.209, 9.273, 7.71], [2.166, 7.961, 5.97], [1.229, 6.358, 12.431], [10.32, 8.618, 9.211], [3.469, 2.629, 15.191], [1.078, 0.036, 7.446], [4.611, 9.432, 7.553], [5.838, 8.989, 8.508], [5.655, 7.423, 8.896], [4.988, 0.922, 16.643], [3.224, 0.492, 20.069], [1.705, 4.329, 24.704], [0.712, 2.666, 19.072], [0.604, 9.543, 19.153], [4.144, 0.82, 24.753], [9.784, 0.666, 19.666], [8.334, 7.808, 20.849], [1.74, 2.583, 22.747], [8.979, 6.326, 11.79], [1.704, 0.829, 24.7], [6.957, 7.824, 24.704], [0.645, 0.694, 21.13], [5.582, 4.324, 23.23], [0.333, 4.326, 23.228], [8.25, 6.072, 24.328], [8.387, 4.252, 20.785], [7.002, 2.611, 20.67], [2.503, 7.74, 15.586], [1.937, 6.165, 20.561], [5.915, 5.839, 18.978], [4.147, 4.322, 24.754], [5.581, 0.822, 23.231], [9.394, 0.825, 24.756], [0.648, 4.459, 21.062], [1.742, 9.574, 22.746], [8.737, 9.596, 15.939], [9.397, 4.324, 24.754], [0.605, 7.82, 21.082], [4.372, 6.6, 17.332], [9.713, 2.577, 22.938], [3.116, 7.842, 20.094], [9.74, 7.461, 17.261], [8.248, 9.572, 24.329], [9.718, 9.577, 22.94], [4.465, 2.572, 22.94], [7.184, 9.594, 20.617], [5.903, 4.319, 21.205], [6.992, 6.075, 22.745], [9.716, 6.075, 22.935], [5.785, 0.879, 21.013], [4.43, 4.492, 18.146], [5.83, 7.845, 20.779], [9.858, 4.416, 19.417], [8.247, 2.574, 24.331], [4.466, 9.571, 22.938], [6.993, 9.569, 22.747], [6.956, 4.326, 24.701], [1.706, 7.823, 24.698], [6.822, 9.899, 16.479], [1.743, 6.071, 22.742], [9.766, 7.821, 19.38], [8.607, 9.598, 19.109], [4.467, 6.072, 22.938], [0.331, 0.828, 23.231], [5.569, 2.769, 19.139], [8.469, 2.308, 19.152], [8.601, 6.043, 19.097], [1.978, 9.514, 20.588], [4.699, 0.976, 18.839], [9.398, 7.822, 24.75], [8.33, 0.767, 21.048], [0.334, 7.823, 23.226], [5.585, 7.822, 23.231], [2.998, 6.071, 24.326], [2.996, 2.574, 24.329], [4.146, 7.821, 24.754], [7.151, 5.988, 20.614], [2.998, 9.571, 24.328], [6.99, 2.573, 22.748], [6.954, 0.823, 24.701], [5.071, 7.874, 18.759], [10.144, 8.54, 12.466], [2.257, 8.849, 12.338], [8.278, 8.14, 11.771], [10.16, 8.433, 15.732], [0.592, 6.09, 19.101], [3.274, 4.94, 19.738], [8.187, 5.072, 13.036], [7.581, 5.843, 16.894], [4.22, 6.872, 15.331], [5.542, 3.649, 16.459], [2.996, 4.766, 16.714], [4.921, 1.49, 10.69], [6.668, 8.085, 17.411], [6.669, 9.989, 14.487], [3.254, 2.521, 18.146], [4.274, 7.571, 13.409], [3.504, 9.414, 17.902], [1.442, 1.753, 17.551], [2.644, 2.786, 20.676], [5.917, 9.87, 18.911], [0.979, 9.657, 16.352], [3.026, 9.606, 16.091]]}, "structure_after_r2SCAN": {"cell_angstrom": [10.5, 10.5, 30.0], "elements": "O O O Si O Si Si Si O O O O O O Si O Si Si O O O O O O Si O Si O O Si Si Si O Si O O O Si Si O O O O O O O O Si O O O Si O Si O O O O O O Si O Si O Si O Si O Si O Si O O O O O O O Hf O O O O O O Hf Hf Hf O Hf O Hf O O Hf O O O O O O O O O O Hf O O Hf O O O O Hf O Hf Hf O O O O Hf O Hf O O Hf O O O Hf Hf O O Hf Hf Hf Hf O Hf Hf O O Hf O O Te Te O O Te Sr Te O O O O O O O O Te Sr O O Te", "tags": "1010001111111110011110001100010101011111001110111010111000000010011100001121121121221222111112221212112112221122111122222121122111112122222122211111111111111111111111", "positions_angstrom": [[4.677, 8.638, 11.073], [4.009, 0.845, 5.84], [1.358, 2.984, 16.079], [4.506, 9.771, 5.955], [3.148, 3.468, 6.308], [2.521, 4.906, 6.904], [3.342, 5.05, 9.84], [8.892, 2.906, 9.354], [4.566, 10.238, 13.138], [7.762, 6.052, 14.331], [5.968, 1.816, 14.228], [10.218, 1.176, 17.38], [1.779, 4.701, 10.132], [5.039, 8.627, 15.745], [1.218, 4.933, 13.163], [4.399, 2.02, 8.2], [7.486, 9.611, 6.147], [3.97, 2.315, 9.78], [1.205, 3.561, 12.286], [7.749, 1.278, 16.734], [6.914, 0.55, 12.067], [7.993, 0.663, 6.005], [10.472, 0.589, 6.39], [8.596, 8.468, 5.732], [6.499, 0.995, 10.559], [6.689, 6.888, 11.229], [9.773, 7.464, 6.288], [3.448, 8.718, 5.244], [9.188, 4.302, 8.418], [3.995, 8.826, 12.543], [3.411, 1.947, 6.903], [2.722, 3.74, 15.532], [0.634, 7.739, 5.399], [8.876, 2.167, 17.422], [2.069, 1.305, 7.561], [2.368, 2.158, 10.202], [2.348, 4.714, 14.278], [6.069, 0.366, 13.476], [1.255, 3.266, 10.692], [10.253, 4.981, 13.928], [2.666, 6.396, 6.196], [0.243, 10.16, 8.786], [8.911, 8.494, 10.049], [4.319, 3.831, 10.2], [9.233, 3.74, 17.272], [9.349, 5.873, 6.215], [6.277, 10.143, 9.663], [1.161, 7.858, 11.851], [0.981, 7.95, 10.211], [8.902, 1.745, 8.284], [7.533, 2.323, 10.176], [9.834, 4.478, 6.929], [4.001, 6.275, 10.615], [5.289, 2.224, 15.674], [10.217, 2.888, 10.308], [1.863, 9.152, 7.084], [10.144, 7.732, 7.865], [6.03, 9.548, 5.374], [9.42, 3.087, 6.124], [0.948, 4.583, 7.078], [9.185, 1.55, 6.683], [3.348, 5.159, 8.261], [5.295, 7.246, 10.511], [7.209, 9.273, 7.71], [2.166, 7.961, 5.97], [1.452, 6.327, 12.373], [10.352, 8.603, 9.226], [3.738, 2.537, 15.16], [1.078, 0.036, 7.446], [4.611, 9.432, 7.553], [5.838, 8.989, 8.508], [5.655, 7.423, 8.896], [5.252, 0.832, 16.61], [3.51, 0.396, 20.065], [1.991, 4.243, 24.648], [0.962, 2.604, 18.976], [0.872, 9.457, 19.096], [4.43, 0.734, 24.698], [10.05, 0.579, 19.602], [8.62, 7.735, 20.801], [2.026, 2.496, 22.692], [9.04, 6.147, 11.768], [1.99, 0.743, 24.645], [7.243, 7.737, 24.649], [0.934, 0.62, 21.054], [5.868, 4.237, 23.175], [0.619, 4.239, 23.173], [8.536, 5.986, 24.273], [8.668, 4.146, 20.692], [7.271, 2.535, 20.612], [2.73, 7.656, 15.625], [2.205, 6.079, 20.512], [6.175, 5.76, 18.938], [4.433, 4.236, 24.699], [5.867, 0.735, 23.176], [9.68, 0.738, 24.701], [0.925, 4.382, 20.994], [2.028, 9.487, 22.691], [8.974, 9.456, 15.847], [9.683, 4.238, 24.699], [0.892, 7.737, 21.021], [4.607, 6.528, 17.321], [9.999, 2.49, 22.883], [3.401, 7.757, 20.029], [10.006, 7.36, 17.207], [8.534, 9.485, 24.274], [10.004, 9.491, 22.885], [4.751, 2.485, 22.886], [7.468, 9.514, 20.56], [6.191, 4.24, 21.146], [7.278, 5.988, 22.69], [10.002, 5.988, 22.88], [6.074, 0.789, 20.925], [4.697, 4.407, 18.123], [6.11, 7.761, 20.733], [10.144, 4.353, 19.343], [8.533, 2.488, 24.276], [4.752, 9.484, 22.883], [7.279, 9.482, 22.692], [7.242, 4.24, 24.646], [1.992, 7.736, 24.642], [7.067, 9.789, 16.434], [2.029, 5.984, 22.687], [10.038, 7.745, 19.33], [8.866, 9.515, 19.037], [4.753, 5.985, 22.883], [0.617, 0.741, 23.176], [5.812, 2.695, 19.096], [8.678, 2.152, 19.07], [8.873, 5.97, 19.054], [2.24, 9.434, 20.54], [4.962, 0.883, 18.826], [9.684, 7.736, 24.695], [8.632, 0.665, 21.008], [0.62, 7.737, 23.171], [5.871, 7.735, 23.176], [3.284, 5.985, 24.271], [3.282, 2.487, 24.274], [4.432, 7.735, 24.699], [7.428, 5.899, 20.563], [3.284, 9.484, 24.273], [7.276, 2.486, 22.693], [7.24, 0.736, 24.646], [5.297, 7.798, 18.758], [10.245, 8.39, 12.464], [2.362, 8.838, 12.338], [8.369, 7.986, 11.812], [10.411, 8.321, 15.683], [0.873, 6.014, 19.038], [3.532, 4.84, 19.695], [8.512, 4.91, 13.147], [7.823, 5.773, 16.88], [4.451, 6.825, 15.348], [5.803, 3.564, 16.431], [3.273, 4.696, 16.656], [4.963, 1.49, 10.706], [6.913, 7.987, 17.345], [6.868, 9.874, 14.426], [3.495, 2.424, 18.096], [4.384, 7.538, 13.419], [3.703, 9.376, 17.881], [1.692, 1.708, 17.454], [2.864, 2.687, 20.612], [6.17, 9.766, 18.841], [1.195, 9.572, 16.286], [3.233, 9.539, 16.079]]}, "run_times": ["melt and quench of 2 cells with the learned potential PET-MAD, 64 runs (166 atoms): 2,461 to 4,590 s each on 4 vCPUs (AMD EPYC, Intel Xeon).", "r²SCAN relaxation, 128 runs (166 atoms): 135 to 1,340 s each on 16 vCPUs (AMD EPYC, Intel Xeon).", "HSE06 single point, 3 runs (166 atoms): 553 to 999 s each on 16 vCPUs (AMD EPYC, Intel Xeon)."]}